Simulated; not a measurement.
{"formula": "Sc3RhIn3Si2", "space_group": "P-62m", "property": "optical response and colour of a metal", "method": {"name": "r²SCAN", "program": "dft", "known_error": "In our tests on 21 metals, its reflectance near 633 nm missed the measured one by 4 percentage points in the median, but by 19 to 28 in copper, TiN and AuAl₂, and in an earlier test by 38 in VN."}, "notes": ["The spectrum is that of independent particles, without local fields or spin–orbit coupling. The free electrons' damping isn't calculated, but taken as 0.1 eV. The transitions between bands are smeared by 0.1 eV, and their lifetimes, which would smooth peaks and dips, are left out.", "A reflectance is a flat surface's at normal incidence, and the colour is that of its mirror reflection in daylight. They and ε are means over polarisations. The film is free-standing and has that mean ε, and the sunlight is AM1.5G. The sphere is far smaller than the wavelength, and a value for a range is a mean over photon energy. The dip is the lowest clear local minimum from 390 to 750 nm, and its place is only rough.", "The lowest plasmon is taken as the first energy at which ε₁ rises through zero with an ε₂ under 2, or under 5 if that zero is sharp. The strongest peak of energy loss can lie far higher. Over 8 eV ε₁ often grazes zero, so the plasmon can be many eV wide, and another zero could have counted. Its energy hasn't been tested against measurement."], "values": {"unscreened_plasma_energy_of_free_electrons_eV": 2.81, "polarisation_of_plasmon_and_onset": "none, as they are those of the mean ε", "lowest_plasmon_eV": 14.14, "interband_onset_eV": null, "reflectance_percent": {"450 nm": 54, "550 nm": 47, "633 nm": 48, "650 nm": 48}, "permittivity_at_633_nm": {"ε1": 11, "ε2": 19}, "dip_in_reflectance": {"wavelength_nm": 530, "reflectance_percent": 47}, "interband_ε2": {"0.5 eV": 13, "0.75 eV": 9.8, "1 eV": 23, "1.25 eV": 20, "1.5 eV": 22, "2 eV": 19, "3 eV": 19, "5 eV": 9.4}, "colour_CIELAB": {"L*": 75, "a*": 2, "b*": -5, "C*": 5}, "sunlight_absorbed_by_an_opaque_piece_percent": 50, "daylight_through_a_10_nm_film_percent": 22, "width_of_hyperbolic_range_eV": 0.0, "absorption_of_a_small_sphere_in_water_um2_per_um3": {"400 to 700 nm": 9.9, "700 to 1350 nm": 4.1}, "mean_interband_ε2_from_800_to_2500_nm": 17}, "structure": {"cell": {"a": 6.992, "c": 4.114}, "sites": [["Sc", "3f", 0.4074, 0, 0], ["Rh", "1a", 0, 0, 0], ["In", "3g", 0.7471, 0, 0.5], ["Si", "2d", "1/3", "2/3", 0.5]], "relaxed_in": "r²SCAN", "starting_structure": "a calculated one from the Alexandria database"}, "ground_state": {"method": "r²SCAN", "program": "dft", "energy_above_hull_meV_per_atom": 114, "magnetic_order": "none"}, "notes_on_the_results": {"notes": ["The free electrons' plasma energy is 2.81 eV (2.8 across c and 2.9 along c). The mean ε₁ first rises through zero at 0.61 eV, but with an ε₂ of 13 that is too damped to count as a plasmon. The lowest zero that is sharp, or has little loss, is the plasmon at 14.14 eV.", "Up to 8 eV, the mean ε₂ of the transitions between bands has a local peak of 25 at 2.6 eV. It is already over 1 at 0.3 eV, the lowest energy that is looked at, so no onset is given. A clear window, in which it stays under 1 just above the plasmon, is looked for only where the plasmon lies under 5 eV.", "At 633 nm, depending on the polarisation, it reflects 48% across c and 46% along c, a contrast of 2 points.", "The absorption of a small sphere of it in water has no strong, clear peak between 0.5 and 5 eV, but rises to 56 μm² per μm³ by 5 eV. The sphere's plasmon needs ε₁ near −3.5 and a small ε₂.", "From 3.35 eV to 3.54 eV, ε₁ is negative for one polarisation and positive for another. But to count as hyperbolic it has to be larger in size than ε₂ in both, and no such range is 0.05 eV wide. Within that stretch it comes nearest at 3.49 eV, where ε is −0.74 + 20i across c and 0.57 + 16i along c."]}, "run_times": {"this_property": ["r²SCAN single point with independent-particle optics (9 atoms, 539 k-points, 121 bands, k·p interpolation between the k-points): 2.2 min on 4 vCPUs (Intel Xeon)."]}}